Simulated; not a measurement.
{"formula": "La4MnSi3O13", "space_group": "P6_3", "property": "refractive index and optical absorption", "method": {"name": "r²SCAN+U by independent particles, moved to HSE06's gap, without excitons, local fields, phonons or spin–orbit coupling", "program": "dft", "known_error": "We have no test on magnets, and in our tests on 54 other crystals with direct gaps over 1.2 eV, it missed the refractive index measured below the gap by 3% on average."}, "notes": ["In a magnet one shift for all transitions is crude, and those within an ion's own shell, which colour many such crystals, are missing. r²SCAN+U misplaces the f levels of La, so the transitions from or to them are unreliable.", "The onsets share the error of HSE06's gap. We have no test on such salts of divalent manganese, and in our tests on ten ionic halides without moments, to which it gave 4 to 6 eV, HSE06 was 1.1 to 2.6 eV narrower than the measured band gap.", "The remaining notes are on the crystal's structure and ground state.", "In our tests on oxides of divalent Mn or Ni, the gap in r²SCAN with a U was mostly too narrow, by up to 1.8 eV.", "r²SCAN+U can choose the wrong magnetic order, or give one to a crystal that really has none."], "caution": "The crystal's structure or ground state is in some doubt; see the notes after the results.", "values": {"refractive_index_at_long_wavelengths": 1.85, "electronic_permittivity": 3.43, "refractive_index_at_589_nm": 1.88, "refractive_index_at_589_nm_by_polarisation": {"across c": 1.88, "along c": 1.87}, "birefringence_at_long_wavelengths": 0.015, "birefringence_at_589_nm": 0.016, "abbe_number": 51, "onset_of_direct_absorption_at_1_per_μm_eV": 6.02, "onset_above_band_gap_eV": 0.47, "onset_of_direct_absorption_at_10_per_μm_eV": 6.81, "direct_absorption_at_589_nm_per_μm": 0, "efficiency_of_an_ideal_solar_cell_0.5_μm_thick_by_direct_absorption_percent": 0.0}, "structure": {"cell": {"a": 9.596, "c": 7.036}, "sites": [["La", "2b", "1/3", "2/3", 0], ["La", "6c", 0.0159, 0.2444, 0.2539], ["Mn", "2b", "1/3", "2/3", 0.4968], ["Si", "6c", 0.0291, 0.4046, 0.7565], ["O", "2a", 0, 0, 0.3213], ["O", "6c", 0.0541, 0.2971, 0.594], ["O", "6c", 0.1099, 0.3769, 0.9472], ["O", "6c", 0.1318, 0.597, 0.7152], ["O", "6c", 0.163, 0.6661, 0.2797]], "relaxed_in": "r²SCAN+U (U = 1.7 eV on Mn)", "starting_structure": "a guess, made by putting other elements into another crystal's structure, and relaxing or resizing it with learned potentials"}, "ground_state": {"method": "r²SCAN+U", "program": "dft", "energy_above_hull_meV_per_atom": 0, "magnetic_order": "ferromagnetic", "kind_of_order_is_decided_in_this_method": false}, "notes_on_the_results": {"notes": ["Every transition is moved up by 1.11 eV, which makes the least direct gap 5.60 eV, as in HSE06. The band gap in HSE06 is 5.55 eV, and without phonons nothing is absorbed between the two.", "The transition across r²SCAN+U's least direct gap, at Γ, is forbidden or nearly so: its Kane energy 2|p|²/m is under 0.01 eV. The first transition at that point whose mean Kane energy is 1 eV or more lies 1.26 eV higher.", "Direct absorption that is under 1 per μm, but can still matter in a thick piece, begins at the least direct gap of 5.60 eV.", "The polarisations' onsets lie close together: their spread, from where one reaches 1 per μm to where all do, is 0.05 eV.", "Up to 13 eV, the mean ε₂, smoothed by 0.1 eV, has a peak of 5.0 at 9.6 eV.", "The remaining notes are on the crystal's structure and ground state.", "The magnetic order is undecided, since the lowest states are too close to rank with confidence.", "The gap depends on the order: in r²SCAN+U and on the same k-points, another state, with opposed spins and no net moment, has a gap that is 0.08 eV wider."]}, "run_times": {"this_property": ["HSE06 single point with band energies (42 atoms, 12 k-points, bands at 4 k-points, spin-polarised): 2.0 min on 16 vCPUs (AMD EPYC).", "r²SCAN+U single point with independent-particle optics (42 atoms, 96 k-points, 382 bands, k·p interpolation between the k-points, spin-polarised): 1.8 min on 16 vCPUs (AMD EPYC).", "r²SCAN+U single point with independent-particle optics (42 atoms, 96 k-points, 1 k-point for the optics, 177 empty bands, spin-polarised): 2.3 min on 16 vCPUs (AMD EPYC).", "Together these used 98 vCPU-minutes."]}}